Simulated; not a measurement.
{"formula": "CsTeCl6", "space_group": "R-3m", "property": "magnetic ground state among collinear orders", "method": {"name": "r²SCAN+rVV10", "program": "dft", "known_error": "On oxides and halides that come out as metals without a U in our tests, it told rightly whether a magnet has a net moment or is an antiferromagnet in 25 of 44, and gave moments to 32 of 38 that have no magnetic order. Its competing phases and elements may have used any of our builds. Put on one zero, their energies agreed within 0.13 meV per atom in nine of ten, but about one magnetic run in fifty ended in another state."}, "notes": ["The values leave out spin–orbit coupling."], "caution": "Some of these results are doubtful; see the notes after them.", "structure": {"cell": {"a": 6.864, "c": 18.792}, "sites": [["Cs", "3a", 0, 0, 0], ["Te", "3b", 0, 0, 0.5], ["Cl", "18h", 0.1687, 0.8313, 0.4254]], "relaxed_in": "r²SCAN+rVV10", "starting_structure": "a calculated one from the Alexandria database"}, "values": {"magnetic_order": "none", "kind_of_order_is_decided_in_this_method": true, "net_moment_μB_per_formula_unit": 0.0}, "ground_state": {"method": "r²SCAN+rVV10", "program": "dft", "energy_above_hull_meV_per_atom": 57}, "notes_on_the_results": {"notes": ["Weak moments appear on a coarse mesh of k-points, but the finest leaves only a net 0.22 μB in its cell of 8 atoms, which counts as a trace.", "By the formula's charges, its Te has a partly filled s shell, so in the real crystal those ions may split into two valences and open a gap. In our tests BaBiO₃, SrBiO₃ and BiO₂ were metals with one Bi site, but had gaps in lower forms with two."]}}